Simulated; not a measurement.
{"formula": "Cs2KIrO6", "space_group": "Fm-3m", "property": "relaxed structure and formation energy", "method": {"name": "r²SCAN", "program": "dft", "known_error": "On oxides and halides in our tests, it missed measured formation enthalpies by 0.07 eV per atom and volumes by 1% on average. Its competing phases and elements may have used any of our builds. Put on one zero, their energies agreed within 0.13 meV per atom in nine of ten, but about one magnetic run in fifty ended in another state."}, "notes": ["A learned potential took the relaxation's first steps, and DFT finished it. No distortion of lower symmetry was looked for, except any that an order of spins or orbitals brings, so the crystal may be unstable against one.", "The values with spin–orbit coupling rest on a further run, with no atom moved. All the others leave it out.", "The hull is built from a list of measured and predicted phases of these elements, in the same method. Most of those were relaxed by a learned potential and then loosely by DFT, which in a few left the potential's cell as it was.", "In our tests the cohesive energies of 22 transition metals missed by 0.4 eV per atom on average, and a compound carries its elements' errors in proportion.", "The formation energy is relative to bcc Cs, bcc K, fcc Ir and O₂ molecules."], "caution": "Some of these results are doubtful; see the notes after them.", "values": {"formation_energy_eV_per_atom": -1.145, "energy_above_hull_meV_per_atom": 49, "cohesive_energy_eV_per_atom": 3.78, "band_gap_eV": 0.74, "gap_is_direct": false, "least_direct_gap_eV": 0.76, "density_g_per_cm3": 5.43, "volume_Å3_per_atom": 18.15, "magnetic_order": "none", "formation_energy_with_spin_orbit_eV_per_atom": -1.149, "band_gap_with_spin_orbit_eV": 0.68, "least_direct_gap_with_spin_orbit_eV": 0.71, "dimensions_of_bonding": 3, "is_polar": false, "nearest_neighbours_Å": {"Ir–O": 1.84, "K–O": 2.65, "Cs–O": 3.2}, "neighbours": {"Cs": "12 O at 3.20 Å [distorted CsO₁₂ cuboctahedron]", "K": "6 O at 2.65 Å [KO₆ octahedron]", "Ir": "6 O at 1.84 Å [IrO₆ octahedron]", "O": "1 Ir at 1.84 Å, 1 K at 2.65 Å and 4 Cs at 3.20 Å"}, "shortest_distances_of_other_pairs_Å": {"Cs–K": 3.89, "Cs–Ir": 3.89}, "lowest_mixture_of_other_formulas": [{"formula": "Cs3IrO5", "space_group": "Cmcm", "share_of_atoms": 0.557, "formation_energy_eV_per_atom": -1.322, "structure_is_from": "our own calculations"}, {"formula": "K3IrO5", "space_group": "C2/m", "share_of_atoms": 0.279, "formation_energy_eV_per_atom": -1.322, "structure_is_from": "our own calculations"}, {"formula": "Cs(O2)4", "space_group": "Immm", "share_of_atoms": 0.129, "formation_energy_eV_per_atom": -0.352, "structure_is_by_analogy": true}, {"formula": "KIrO3", "space_group": "Pn-3", "share_of_atoms": 0.036, "formation_energy_eV_per_atom": -1.227, "structure_is_from": "the Materials Project"}], "energy_above_that_mixture_meV_per_atom": 49}, "structure": {"cell": {"a": 8.987}, "sites": [["Cs", "8c", 0.25, 0.25, 0.25], ["K", "4a", 0, 0, 0], ["Ir", "4b", 0.5, 0.5, 0.5], ["O", "24e", 0.2953, 0, 0]], "relaxed_in": "r²SCAN", "before_relaxation": {"source": "a calculated one from the Alexandria database", "space_group": "Fm-3m", "cell": {"a": 9.143}, "sites": [["Cs", "8c", 0.25, 0.25, 0.25], ["K", "4a", 0, 0, 0], ["Ir", "4b", 0.5, 0.5, 0.5], ["O", "24e", 0.2954, 0, 0]]}}, "notes_on_the_results": {"notes": ["Another structure of this formula, one from our own calculations in space group Cm, lies 35 meV per atom below the crystal. That structure has a formation energy of −1.181 eV per atom and 19.9 Å³ per atom, and is listed with 10 atoms in its primitive cell. On its own mesh of k-points, that structure's gap is 0.7 eV in r²SCAN (a full calculation may find another magnetic order, and a gap that differs by about 1 eV).", "No moments survive from a start with parallel spins.", "The band gap is indirect, from Γ to X. The least direct gap lies at X.", "In our tests on compounds of Rh, Ir, Pd, Pt or Au with oxygen or a halogen, so narrow a gap in r²SCAN was typically 45 to 65% narrower than HSE06's, which may itself be too wide."]}, "run_times": {"relaxation_and_ground_state": ["The learned potential PET-MAD, first guess at the structure, which DFT may not use (10 atoms): 11 s on 4 vCPUs (Intel Xeon).", "r²SCAN single point, 3 runs (10 atoms): from 5 s (4×4×4 k-mesh) to 9 s (4×4×4 k-mesh, spin-polarised) on 4 vCPUs (Intel Xeon), summing to 22 s.", "r²SCAN relaxation (10 atoms, 5×5×5 k-mesh, 4 steps): 4 s on 4 vCPUs (AMD EPYC).", "r²SCAN single point with band energies, 3 runs (10 atoms, 5×5×5 k-mesh): from 3 s (bands at 12 k-points) to 11 s (bands at 47 k-points) on 4 vCPUs, summing to 24 s.", "r²SCAN+SOC single point with band energies (10 atoms, 4×4×4 k-mesh, bands at 9 k-points): 17 s on 4 vCPUs (Intel Xeon).", "Together these used 5.2 vCPU-minutes."]}}